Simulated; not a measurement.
{"series": "The ions of WHₙ, in the gas", "what_changes": "the number of H ligands, n", "about": "These values are gathered from the members' own records, and the series may have further members that aren't given here. A pair of members is compared in the methods that have both. The methods disagree on it if two put it in opposite orders, each by more than any stated margin, and it's otherwise too close to tell if one is within that margin. Signs are counted likewise. A percentage is null where the mean size is within the margin. Agreement between methods doesn't show that they're right.", "quantities": [{"quantity": "the vertical ionisation energy, in eV", "methods_and_checks": ["Single points in PySCF, in a triple-zeta basis with diffuse functions (quadruple zeta for CCSD(T)), on ωB97X-D3(BJ) structures, with a shared spin–orbit shift and, unless the value is vertical, zero-point energy. A member may never have been made. The check that follows covers only the members that are marked as within it. On 24 measured vertical ionisation energies of transition metals' compounds (d⁰ and d¹⁰ halides and oxides, metallocenes and two carbonyls), ωB97M-V is off by a mean of 0.22 eV (2.3%), which passes the limit of 5% that was set beforehand, as do its trends."], "members": [{"member": "WH", "note": "The spin–orbit shift, which is only rough for a transition metal's ions, is 0.22 eV for this value.", "ωB97M-V": 7.93, "PBE0-D3(BJ)": 8.13, "r²SCAN-D4": 8.22, "B2GP-PLYP-D3(BJ)": 7.91, "CCSD(T)": 7.98}, {"member": "WH2", "ωB97M-V": 8.28, "PBE0-D3(BJ)": 8.41, "r²SCAN-D4": 8.47, "B2GP-PLYP-D3(BJ)": 8.25, "CCSD(T)": 8.28}, {"member": "WH3", "ωB97M-V": 8.61, "PBE0-D3(BJ)": 8.68, "r²SCAN-D4": 8.73, "B2GP-PLYP-D3(BJ)": 8.58, "CCSD(T)": 8.67}, {"member": "WH4", "ωB97M-V": 8.93, "PBE0-D3(BJ)": 8.95, "r²SCAN-D4": 9.02, "B2GP-PLYP-D3(BJ)": 8.9, "CCSD(T)": 8.89}, {"member": "WH5", "ωB97M-V": 8.73, "PBE0-D3(BJ)": 8.76, "r²SCAN-D4": 8.79, "B2GP-PLYP-D3(BJ)": 8.72, "CCSD(T)": 8.72}, {"member": "WH6", "ωB97M-V": 10.84, "PBE0-D3(BJ)": 10.75, "r²SCAN-D4": 10.72, "B2GP-PLYP-D3(BJ)": 10.92, "CCSD(T)": 10.92}], "agreement": {"margin": 0.05, "all methods": {"on_each_member's_sign": {"agree": 6, "disagree": 0}, "on_each_pair's_order": {"agree": 14, "disagree": 0, "too_close_to_tell": 1}}, "PBE0-D3(BJ) against ωB97M-V": {"on_each_member's_sign": {"agree": 6, "disagree": 0}, "on_each_pair's_order": {"agree": 15, "disagree": 0}, "mean_difference": 0.06, "mean_absolute_difference_as_percent_of_the_mean_size": 1.0, "mean_absolute_difference_in_changes_between_members_as_percent_of_their_mean_size": 11.0}, "r²SCAN-D4 against ωB97M-V": {"on_each_member's_sign": {"agree": 6, "disagree": 0}, "on_each_pair's_order": {"agree": 15, "disagree": 0}, "mean_difference": 0.105, "mean_absolute_difference_as_percent_of_the_mean_size": 1.6, "mean_absolute_difference_in_changes_between_members_as_percent_of_their_mean_size": 14.9}, "B2GP-PLYP-D3(BJ) against ωB97M-V": {"on_each_member's_sign": {"agree": 6, "disagree": 0}, "on_each_pair's_order": {"agree": 15, "disagree": 0}, "mean_difference": -0.00667, "mean_absolute_difference_as_percent_of_the_mean_size": 0.4, "mean_absolute_difference_in_changes_between_members_as_percent_of_their_mean_size": 3.7}, "CCSD(T) against ωB97M-V": {"on_each_member's_sign": {"agree": 6, "disagree": 0}, "on_each_pair's_order": {"agree": 14, "disagree": 0, "too_close_to_tell": 1}, "mean_difference": 0.0233, "mean_absolute_difference_as_percent_of_the_mean_size": 0.5, "mean_absolute_difference_in_changes_between_members_as_percent_of_their_mean_size": 5.2}}}, {"quantity": "the adiabatic ionisation energy, in eV", "methods_and_checks": ["Single points in PySCF, in a triple-zeta basis with diffuse functions (quadruple zeta for CCSD(T)), on ωB97X-D3(BJ) structures, with a shared spin–orbit shift and, unless the value is vertical, zero-point energy. A member may never have been made. Each ion has the lowest form that any start reached. Other isomers weren't searched for, and may lie lower. The check that follows covers only the members that are marked as within it. On 23 measured adiabatic ionisation energies of transition metals' compounds (small oxides, carbonyls, Cp compounds and three monofluorides), ωB97M-V is off by a mean of 0.22 eV (2.9%), which passes the limit of 5% that was set beforehand, as do its trends."], "members": [{"member": "WH", "note": "The spin–orbit shift, which is only rough for a transition metal's ions, is 0.23 eV for this value.", "ωB97M-V": 7.92, "PBE0-D3(BJ)": 8.12, "r²SCAN-D4": 8.21, "B2GP-PLYP-D3(BJ)": 7.9, "CCSD(T)": 7.98}, {"member": "WH2", "note": "WH2⁺ has 1 new H–H contact at a bonding distance (0.80 Å). So this value isn't comparable with an intact ion's.", "ωB97M-V": 8.31, "PBE0-D3(BJ)": 8.33, "r²SCAN-D4": 8.42, "B2GP-PLYP-D3(BJ)": 8.26, "CCSD(T)": 8.2}, {"member": "WH3", "note": "WH3⁺ has 1 new H–H contact at a bonding distance (0.81 Å). So this value isn't comparable with an intact ion's. The triplet of WH3⁺ lies too close to its quintet to be sure of its spin.", "ωB97M-V": 8.62, "PBE0-D3(BJ)": 8.57, "r²SCAN-D4": 8.69, "B2GP-PLYP-D3(BJ)": 8.55, "CCSD(T)": 8.5}, {"member": "WH4", "ωB97M-V": 8.9, "PBE0-D3(BJ)": 8.94, "r²SCAN-D4": 9.01, "B2GP-PLYP-D3(BJ)": 8.88, "CCSD(T)": 8.9}, {"member": "WH5", "note": "WH5⁺ has 1 new H–H contact at a bonding distance (0.83 Å). So this value isn't comparable with an intact ion's.", "ωB97M-V": 8.51, "PBE0-D3(BJ)": 8.49, "r²SCAN-D4": 8.57, "B2GP-PLYP-D3(BJ)": 8.53, "CCSD(T)": 8.54}, {"member": "WH6", "note": "WH6⁺ has 2 new H–H contacts at a bonding distance (0.89, 0.97 Å). So this value isn't comparable with an intact ion's.", "ωB97M-V": 8.6, "PBE0-D3(BJ)": 8.62, "r²SCAN-D4": 8.7, "B2GP-PLYP-D3(BJ)": 8.66, "CCSD(T)": 8.73}], "agreement": {"margin": 0.05, "all methods": {"on_each_member's_sign": {"agree": 6, "disagree": 0}, "on_each_pair's_order": {"agree": 13, "disagree": 0, "too_close_to_tell": 2}}, "PBE0-D3(BJ) against ωB97M-V": {"on_each_member's_sign": {"agree": 6, "disagree": 0}, "on_each_pair's_order": {"agree": 14, "disagree": 0, "too_close_to_tell": 1}, "mean_difference": 0.035, "mean_absolute_difference_as_percent_of_the_mean_size": 0.7, "mean_absolute_difference_in_changes_between_members_as_percent_of_their_mean_size": 24.2}, "r²SCAN-D4 against ωB97M-V": {"on_each_member's_sign": {"agree": 6, "disagree": 0}, "on_each_pair's_order": {"agree": 14, "disagree": 0, "too_close_to_tell": 1}, "mean_difference": 0.123, "mean_absolute_difference_as_percent_of_the_mean_size": 1.5, "mean_absolute_difference_in_changes_between_members_as_percent_of_their_mean_size": 21.6}, "B2GP-PLYP-D3(BJ) against ωB97M-V": {"on_each_member's_sign": {"agree": 6, "disagree": 0}, "on_each_pair's_order": {"agree": 13, "disagree": 0, "too_close_to_tell": 2}, "mean_difference": -0.0133, "mean_absolute_difference_as_percent_of_the_mean_size": 0.5, "mean_absolute_difference_in_changes_between_members_as_percent_of_their_mean_size": 14.5}, "CCSD(T) against ωB97M-V": {"on_each_member's_sign": {"agree": 6, "disagree": 0}, "on_each_pair's_order": {"agree": 13, "disagree": 0, "too_close_to_tell": 2}, "mean_difference": -0.00167, "mean_absolute_difference_as_percent_of_the_mean_size": 0.9, "mean_absolute_difference_in_changes_between_members_as_percent_of_their_mean_size": 30.2}}}, {"quantity": "the adiabatic electron affinity, in eV", "methods_and_checks": ["Single points in PySCF, in a triple-zeta basis with diffuse functions (quadruple zeta for CCSD(T)), on ωB97X-D3(BJ) structures, with a shared spin–orbit shift and, unless the value is vertical, zero-point energy. A member may never have been made. Each ion has the lowest form that any start reached. Other isomers weren't searched for, and may lie lower. The check that follows covers only the members that are marked as within it. On 36 measured adiabatic electron affinities of transition metals' compounds (mostly oxides and carbonyls, with only two halides), ωB97M-V is off by a mean of 0.20 eV (9.8%), which passes the limit of 12% that was set beforehand, as do its trends."], "members": [{"member": "WH", "note": "The spin–orbit shift, which is only rough for a transition metal's ions, is 0.19 eV for this value. In the reference determinant of B2GP-PLYP-D3(BJ), WH⁻ is a mixture of spins (⟨S²⟩ is 6.48, against 6.00 for a pure quintet), which makes B2GP-PLYP-D3(BJ) less sure.", "ωB97M-V": 0.99, "PBE0-D3(BJ)": 0.74, "r²SCAN-D4": 0.75, "B2GP-PLYP-D3(BJ)": 0.84, "CCSD(T)": 1.02}, {"member": "WH2", "ωB97M-V": 0.74, "PBE0-D3(BJ)": 0.75, "r²SCAN-D4": 0.72, "B2GP-PLYP-D3(BJ)": 0.64, "CCSD(T)": 0.8}, {"member": "WH3", "ωB97M-V": 0.87, "PBE0-D3(BJ)": 0.89, "r²SCAN-D4": 0.84, "B2GP-PLYP-D3(BJ)": 0.8, "CCSD(T)": 0.94}, {"member": "WH4", "ωB97M-V": 0.96, "PBE0-D3(BJ)": 0.96, "r²SCAN-D4": 0.88, "B2GP-PLYP-D3(BJ)": 0.88, "CCSD(T)": 1.02}, {"member": "WH5", "ωB97M-V": 1.49, "PBE0-D3(BJ)": 1.33, "r²SCAN-D4": 1.3, "B2GP-PLYP-D3(BJ)": 1.3, "CCSD(T)": 1.41}, {"member": "WH6", "ωB97M-V": 1.58, "PBE0-D3(BJ)": 1.42, "r²SCAN-D4": 1.4, "B2GP-PLYP-D3(BJ)": 1.41, "CCSD(T)": 1.48}], "agreement": {"margin": 0.05, "all methods": {"on_each_member's_sign": {"agree": 6, "disagree": 0}, "on_each_pair's_order": {"agree": 11, "disagree": 1, "too_close_to_tell": 3}}, "PBE0-D3(BJ) against ωB97M-V": {"on_each_member's_sign": {"agree": 6, "disagree": 0}, "on_each_pair's_order": {"agree": 12, "disagree": 1, "too_close_to_tell": 2}, "mean_difference": -0.09, "mean_absolute_difference_as_percent_of_the_mean_size": 9.0, "mean_absolute_difference_in_changes_between_members_as_percent_of_their_mean_size": 33.2}, "r²SCAN-D4 against ωB97M-V": {"on_each_member's_sign": {"agree": 6, "disagree": 0}, "on_each_pair's_order": {"agree": 11, "disagree": 1, "too_close_to_tell": 3}, "mean_difference": -0.123, "mean_absolute_difference_as_percent_of_the_mean_size": 11.2, "mean_absolute_difference_in_changes_between_members_as_percent_of_their_mean_size": 27.6}, "B2GP-PLYP-D3(BJ) against ωB97M-V": {"on_each_member's_sign": {"agree": 6, "disagree": 0}, "on_each_pair's_order": {"agree": 13, "disagree": 0, "too_close_to_tell": 2}, "mean_difference": -0.127, "mean_absolute_difference_as_percent_of_the_mean_size": 11.5, "mean_absolute_difference_in_changes_between_members_as_percent_of_their_mean_size": 15.1}, "CCSD(T) against ωB97M-V": {"on_each_member's_sign": {"agree": 6, "disagree": 0}, "on_each_pair's_order": {"agree": 14, "disagree": 0, "too_close_to_tell": 1}, "mean_difference": 0.00667, "mean_absolute_difference_as_percent_of_the_mean_size": 6.0, "mean_absolute_difference_in_changes_between_members_as_percent_of_their_mean_size": 21.3}}}, {"quantity": "the peak of the total cross section for ionisation by electrons, in Å²", "methods_and_checks": ["The binary-encounter-Bethe (BEB) model, on PySCF's Hartree–Fock orbitals with its threshold moved to DFT's ionisation energy, or on G₀W₀'s levels from ωB97X-D3(BJ). Both have core potentials beyond Ne. On 1 measured peak cross section of a transition metal's compound, BEB on Hartree–Fock's levels is off by 0.30 Å² (2.0%), but that is too few to judge."], "members": [{"member": "WH", "BEB on Hartree–Fock's levels": 7.62, "BEB on G₀W₀'s levels": 8.11}, {"member": "WH2", "BEB on Hartree–Fock's levels": 7.44, "BEB on G₀W₀'s levels": 8.04}, {"member": "WH3", "BEB on Hartree–Fock's levels": 7.04, "BEB on G₀W₀'s levels": 7.99}, {"member": "WH4", "BEB on Hartree–Fock's levels": 7.36, "BEB on G₀W₀'s levels": 7.99}, {"member": "WH5", "BEB on Hartree–Fock's levels": 7.6, "BEB on G₀W₀'s levels": 8.45}, {"member": "WH6", "BEB on Hartree–Fock's levels": 8.26, "BEB on G₀W₀'s levels": 8.83}], "agreement": {"BEB on G₀W₀'s levels against BEB on Hartree–Fock's levels": {"on_each_member's_sign": {"agree": 6, "disagree": 0}, "on_each_pair's_order": {"agree": 13, "disagree": 1, "too_close_to_tell": 1}, "mean_difference": 0.682, "mean_absolute_difference_as_percent_of_the_mean_size": 9.0, "mean_absolute_difference_in_changes_between_members_as_percent_of_their_mean_size": 45.0}}}, {"quantity": "the mean static electronic polarisability, in Å³", "methods_and_checks": ["ωB97M-V without its VV10 term, in PySCF, with all electrons in x2c-TZVPPall and diffuse functions. The polarisability is the electronic part alone, from the dipole in small static fields. The check that follows covers only the members that are marked as within it. On 16 measured polarisabilities (of hydrides, halides, three metallocenes and OsO4), ωB97M-V is off by a mean of 0.31 Å³ (3.6%), which passes the limit of 6% that was set beforehand, as do its trends."], "members": [{"member": "WH", "ωB97M-V": 9.4}, {"member": "WH2", "ωB97M-V": 8.4}, {"member": "WH3", "ωB97M-V": 7.65}, {"member": "WH4", "ωB97M-V": 7.2}, {"member": "WH5", "ωB97M-V": 7.27}, {"member": "WH6", "ωB97M-V": 7.26}]}]}